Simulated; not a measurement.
{"formula": "Na3MnIn3Br8", "space_group": "R-3m", "property": "altermagnetism and spin splitting", "method": {"name": "r²SCAN+U+rVV10 (U = 1.7 eV on Mn)", "program": "dft", "known_error": "Its classing of a given order agreed with a second analysis for all 137 antiferromagnets in our tests, so it is as sure as the calculated order and structure."}, "notes": ["These values belong to the calculated collinear order, which may well not be the real one, and another order would have others.", "The remaining notes are on the crystal's structure and ground state.", "In our tests on five chlorides and bromides, the gap in r²SCAN with a U was up to 1.5 eV too narrow.", "r²SCAN+U+rVV10 can choose the wrong magnetic order, or give one to a crystal that really has none."], "caution": "The crystal's structure or ground state is in some doubt; see the notes after the results.", "values": {"is_altermagnet": false, "largest_spin_moment_within_a_sphere_μB": 4.59}, "structure": {"cell": {"a": 8.38, "c": 23.09}, "sites": [["Na", "9d", 0.5, 0, 0.5], ["Mn", "3b", 0, 0, 0.5], ["In", "9e", 0.5, 0, 0], ["Br", "6c", 0, 0, 0.2379], ["Br", "18h", 0.1547, 0.8453, 0.5672]], "relaxed_in": "r²SCAN+U+rVV10 (U = 1.7 eV on Mn)", "starting_structure": "a calculated one from the Alexandria database"}, "ground_state": {"method": "r²SCAN+U+rVV10", "program": "dft", "energy_above_hull_meV_per_atom": 50, "magnetic_order": "antiferromagnetic", "kind_of_order_is_decided_in_this_method": false}, "notes_on_the_results": {"notes": ["In the calculated order, spins are opposed in 2/3 of the Mn–Mn pairs at 8.38 Å and in 2/3 at 9.09 Å. The real crystal's pattern can be another.", "It isn't an altermagnet, since a translation takes one spin's atoms to the other's, which makes the two spins' bands the same at every k-point. None of the orders that were searched is one.", "The remaining notes are on the crystal's structure and ground state.", "The magnetic order is undecided, since the lowest states are too close to rank with confidence. The spins lie 8.4 Å or more apart and hardly couple, so they would be paramagnetic at all but the lowest temperatures."]}}